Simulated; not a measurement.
{"material": "amorphous La₅₉Hf₂₉Al₁₂ oxide", "nominal_atomic_percent": {"Al": 4.54, "Hf": 10.96, "La": 22.31, "O": 62.19}, "how_its_cells_were_made": "The learned potential PET-MAD-S 1.6 cooled 6 melts of about 100 atoms (starting temperature 4200 to 4500 K) at 92 to 290 K/ps, with its pressure corrected to DFT's, to 45% of their starting temperature, and then to 300 K in a few ps. VASP, in r²SCAN+rVV10 without spin, then relaxed each glass's atoms and volume at 0 K. Springs kept the hot anions from pairing. So fast a quench leaves more disorder than a real glass has, and the composition may really crystallise or unmix.", "cell": "Number 2 of 6. One cell's values scatter about the glass's.", "atoms_in_the_cell": {"Al": 5, "Hf": 11, "La": 23, "O": 64}, "structure": {"method": "A learned potential's quench, last relaxed in r²SCAN+rVV10 by our DFT code.", "cubic_cell_side_angstrom": 11.513, "positions_angstrom": {"Al": [[0.34, 0.39, 9.14], [2.17, 9.44, 1.32], [7.19, 9.09, 10.52], [4.78, 3.45, 6.59], [5.2, 1.43, 8.22]], "Hf": [[4.41, 1.05, 4.72], [5.86, 6.65, 1.5], [6.95, 0.76, 11.11], [6.31, 4.37, 3.79], [10.37, 2.5, 11.47], [10.68, 6.54, 5.99], [7.47, 3.85, 0.82], [10.24, 10.69, 5.9], [8.29, 4.4, 6.21], [4.15, 2.47, 1.4], [3.82, 7.67, 3.53]], "La": [[10.18, 4.38, 3.27], [6.65, 4.71, 9.27], [3.25, 0.08, 10.41], [5.43, 10.33, 1.79], [5.64, 6.71, 6.36], [10.4, 5.04, 9.13], [0.44, 2.64, 6.28], [6.16, 10.38, 7.08], [1.11, 0.76, 3.23], [0.59, 8.54, 9.77], [0.15, 7.94, 3.01], [2.33, 10.78, 6.8], [8.23, 8.3, 4.07], [10.11, 10.63, 0.74], [1.62, 5.73, 0.63], [8.1, 1.07, 3.4], [9.19, 6.87, 0.32], [8.95, 1.23, 8.27], [2.6, 4.56, 4.1], [2.26, 6.41, 7.38], [8.78, 8.27, 8.07], [2.27, 3.48, 9.47], [4.22, 7.72, 10.13]], "O": [[11.07, 1.27, 1.36], [0.35, 3.81, 11.04], [5.86, 8.21, 3.01], [3.46, 9.81, 0.21], [6.7, 0.91, 8.96], [2.2, 6.66, 2.99], [6.23, 5.35, 11.51], [4.31, 11.44, 8.36], [2.5, 1.39, 5.43], [10.28, 4.43, 5.7], [3.02, 2.21, 11.27], [9.06, 4.15, 11.06], [7.06, 8.5, 6.1], [6.0, 0.28, 3.69], [1.28, 8.12, 0.61], [9.67, 8.61, 1.93], [10.93, 1.86, 9.46], [1.81, 1.09, 8.46], [6.03, 3.11, 2.15], [9.15, 10.64, 4.19], [7.92, 3.27, 4.5], [11.09, 5.9, 1.85], [5.09, 0.82, 0.57], [11.04, 6.69, 10.61], [2.46, 5.99, 9.87], [3.66, 7.6, 5.48], [8.34, 6.41, 9.6], [8.5, 10.68, 7.2], [3.44, 1.25, 2.81], [4.06, 7.04, 0.94], [8.88, 6.16, 7.0], [5.43, 1.64, 6.48], [10.08, 1.26, 6.08], [0.6, 3.11, 3.93], [8.58, 3.55, 8.02], [4.52, 3.01, 8.44], [0.69, 10.88, 10.52], [6.76, 8.04, 0.36], [0.82, 4.28, 7.86], [9.92, 6.68, 4.11], [3.17, 9.39, 2.8], [4.27, 10.77, 5.6], [7.71, 11.43, 1.39], [11.23, 10.79, 7.9], [4.81, 3.24, 4.66], [4.99, 6.3, 8.52], [6.56, 8.75, 8.9], [0.58, 10.81, 5.09], [8.97, 9.18, 10.49], [3.05, 4.06, 1.86], [1.0, 6.17, 5.37], [8.97, 1.02, 10.81], [6.55, 2.76, 10.95], [6.27, 4.36, 6.81], [7.53, 5.41, 2.24], [2.6, 8.75, 8.59], [3.43, 4.59, 6.42], [4.9, 5.8, 3.38], [6.16, 10.44, 10.88], [8.98, 2.84, 1.77], [10.1, 8.59, 5.89], [7.27, 5.79, 4.9], [11.39, 7.11, 7.87], [0.75, 10.28, 2.0]]}}, "density": {"method": "The volume that VASP's r²SCAN+rVV10 gave after the learned potential's quench.", "known_error": "It was 4% from the measured density (root mean square) in 45 oxide glasses and dense films.", "g_per_cm3": 6.87}, "thermal_conductivity": {"method": "Calculated by the harmonic theory of Allen and Feldman, in r²SCAN+rVV10 without spin, by our plane-wave PAW DFT code. That relaxed the cell's atoms again at its volume, to 0.003 eV/Å, and found its force constants by perturbation theory, at 500 eV and Γ. They were interpolated to 4×4×4 wavevectors, with the long-ranged forces of the Born charges. A mode's diffusivity sums its couplings to the others by the heat flux, and we gave that sum's delta function a Gaussian's standard deviation of 0.89 meV, which is four spacings of the lower half of the modes. The modes have Bose–Einstein statistics, and the structure is frozen at every temperature. Anharmonicity, the long free paths of sound waves, any electrons' heat and a film's interfaces are left out.", "known_error": "It usually reads low, and it failed its check on films. For about 55 bulk oxide glasses at room temperature, it gave a median 0.8 of the measured value, and 0.65 to 1.1 for eight in ten. About a quarter of those were measured as diffusivities, which we multiplied by our own heat capacities. For 19 oxide and nitride films the median was 0.8 too, but that range was 0.5 to 1.6, and it predicted the changes between one laboratory's films no better than assuming none. In–Zn and In–Ga–Zn oxides read 0.45 to 0.75, and no oxide of Hf or Zr could be checked. Other temperatures are nearly unchecked, and the cold values can be much lower still, as Si₃N₄'s was at 100 K.", "cautions": ["Some of these results are doubtful; see the notes after them."], "at_300_k_w_per_m_k": 0.76, "along_x_y_and_z_at_300_k_w_per_m_k": [0.738, 0.738, 0.804], "by_temperature_w_per_m_k": {"100 K": 0.415, "150 K": 0.555, "200 K": 0.652, "250 K": 0.716, "300 K": 0.76, "400 K": 0.812, "500 K": 0.84, "600 K": 0.856}, "notes_on_the_results": {"cautions": ["In this cell, some interpolated modes away from Γ are imaginary, and are left out."]}}, "dielectric_response": {"method": "Perturbation theory in r²SCAN+rVV10 by our DFT code, on a shifted 2×2×2 mesh, with the ions' part from the harmonic modes at Γ. One soft mode can dominate that part in a cell.", "known_error": "These weren't themselves checked against measurements. In 356 oxide cells both constants were a median 2% above those of a method in VASP, whose static constant erred by about 25% against measured oxides. That one was 1.6 to 1.8 times too high for five of nine films with much La or Zr, and only 0.4 to 0.6 of the four highest measured constants, those of Nb₂O₅, SrTa₂O₆, LaLuO₃ and a bismuth borate.", "electronic_dielectric_constant": 4.16, "static_dielectric_constant": 25.1, "mean_born_charges_e": {"Al": 2.71, "Hf": 4.75, "La": 4.13, "O": -2.51}}, "notes_on_the_results": {"remarks": ["1 of the 6 melts showed Bragg peaks at first, and ended amorphous only when cooled again, faster."]}, "run_times": ["r²SCAN+rVV10 relaxation, perturbation theory with a field and Allen–Feldman sums in our DFT code (103 atoms): 783 s on 16 vCPUs (AMD EPYC)."]}